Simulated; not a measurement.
{"formula": "GaAl3P4", "space_group": "P-43m", "property": "a dopant's or impurity's charge states, levels and formation energy", "of": {"defect": "La on Ga's site"}, "series": ["Guests on Ga's site in GaAl3P4 (P-43m)", "La on Ga's site in different crystals"], "results": {"r²SCAN": {"method": {"name": "r²SCAN supercell at one k-point, searched from several starting structures in PBEsol, corrected for its size, and set against HSE06's band edges", "program": "VASP 6.6.1 for the supercells and the alignment of the band edges, and our DFT code for the host's permittivities, gap in HSE06 and competing phases, with our own scripts for the search, the relaxations and the size correction", "known_error": "As it's run here, against 16 measured levels of s and p elements on a site (12 in Si or Ge), this method was 0.09 eV off on average, or 7% of the gap (34% at worst), where guessing mid-gap is 31% off. That passed our mark. It gave no value for 2 more. The tests of the method as it's run here weren't blind: the calculation, and our rules for which values count, were refined after results on those cases had been seen, though nothing was fitted to them. Formation energies were checked only for 8 interstitial 3d metals in Si, and were 0.43 eV (16%) from measured ones on average, and mostly too low.", "formation_energies": "They are VASP's, and aren't shifted to our DFT code's, since no repeat in that code gave one. Only one of the host's elements is set by our DFT code's formation energy of the host. VASP's PAW files here are lighter, and on 247 binary compounds such files' formation energies differed from our DFT code's by 2% on average, but by up to 0.6 eV an ion in oxides."}, "values": {"stable_charges": null, "transition_levels": null, "formation_energy_with_fermi_level_at_valence_band_top_eV": null, "formation_energy_with_fermi_level_in_mid_gap_eV": null}}, "HSE06": {"method": {"name": "HSE06 supercell at one k-point, with the atoms relaxed from where r²SCAN left them after a search in PBEsol, and corrected for its size", "program": "Our DFT code, after the semilocal runs in VASP 6.6.1, with our own scripts for the search, the relaxations and the size correction", "known_error": "As it's run here, against 18 measured levels of s and p elements on a site (13 in Si or Ge), this method was 0.08 eV off on average, or 9% of the gap (36% at worst), and mostly too high, where guessing mid-gap is 32% off. That passed our mark. The tests of the method as it's run here weren't blind: the calculation, and our rules for which values count, were refined after results on those cases had been seen, though nothing was fitted to them."}, "values": {"stable_charges": null, "transition_levels": null}}, "DD-RSH-CAM": {"method": {"name": "DD-RSH-CAM supercell at one k-point, with the atoms relaxed from where r²SCAN left them after a search in PBEsol, and corrected for its size", "program": "Our DFT code, after the semilocal runs in VASP 6.6.1, with our own scripts for the search, the relaxations and the size correction", "known_error": "As it's run here, against 16 measured levels of s and p elements on a site (13 in Si or Ge), this method was 0.10 eV off on average, or 10% of the gap (42% at worst), and mostly too high, where guessing mid-gap is 31% off. That passed our mark. It gave no value for 2 more. The tests of the method as it's run here weren't blind: the calculation, and our rules for which values count, were refined after results on those cases had been seen, though nothing was fitted to them."}, "values": {"stable_charges": null, "transition_levels": null}}}, "explaining_quantities": {"about": "These are for the first supercell, and the charges that came out stable, except those whose energy is only an estimate. Each functional relaxes from the last one's structure, and stops once it's predicted to gain under 8 meV more (16 in r²SCAN, after its first step), so distances may be a few hundredths of an Å off its own minimum, or still the last one's. One k-point can split bonds that should be equal, by as much as 6% for a soft centre in a narrow gap, and so a splitting of that size doesn't show a real distortion. A guest's move off its site may be false too. Orbitals are Kohn–Sham ones at the supercell's one k-point, which misses the band edges, and count from that functional's own valence-band top with no correction for the cell's charge, so they aren't transition levels. The nearest atoms needn't all be bonded.", "host_band_edges_on_r²SCAN's_structure_with_the_mean_potentials_aligned": {"r²SCAN": {"valence_band_top_eV": 0.0, "conduction_band_bottom_eV": 1.94}, "HSE06": {"valence_band_top_eV": -0.29, "conduction_band_bottom_eV": 2.02}}, "r²SCAN": {"moments_and_shares": "within VASP's atomic spheres", "nearest_atoms_of_the_replaced_atom_Å": {"P": [2.37, 2.37, 2.37, 2.37]}, "by_charge": {"+1": {"is_settled": false, "nearest_atoms_Å": {"P": [2.73, 2.75, 2.84, 2.86]}, "guest_off_its_site_Å": 0.54, "largest_move_of_a_host_atom_Å": 0.69, "the_cell's_moment_μB": 1, "moment_on_the_guest_μB": 0.07, "highest_filled_orbital": {"eV": -0.22}, "lowest_empty_orbital": {"eV": 0.19, "percent_on_the_guest": 16}}, "0": {"is_settled": false, "nearest_atoms_Å": {"P": [2.76, 2.76, 2.79, 2.83]}, "guest_off_its_site_Å": 0.1, "largest_move_of_a_host_atom_Å": 0.45, "the_cell's_moment_μB": 0, "highest_filled_orbital": {"eV": -0.16, "percent_on_the_guest": 15}, "lowest_empty_orbital": {"eV": 2.37, "percent_on_the_guest": 14}}}}, "HSE06": {"moments_and_shares": "Hirshfeld's and Voronoi's, in our DFT code", "nearest_atoms_of_the_replaced_atom_Å": {"P": [2.37, 2.37, 2.37, 2.37]}, "by_charge": {"0": {"is_settled": false, "nearest_atoms_Å": {"P": [2.75, 2.75, 2.77, 2.79]}, "guest_off_its_site_Å": 0.1, "largest_move_of_a_host_atom_Å": 0.43, "the_cell's_moment_μB": 0, "highest_filled_orbital": {"eV": -0.24, "percent_on_the_guest": 8}, "lowest_empty_orbital": {"eV": 2.76, "percent_on_the_guest": 3}}}}, "DD-RSH-CAM": {"moments_and_shares": "Hirshfeld's and Voronoi's, in our DFT code", "nearest_atoms_of_the_replaced_atom_Å": {"P": [2.38, 2.38, 2.38, 2.38]}, "by_charge": {"+1": {"is_settled": false, "nearest_atoms_Å": {"P": [2.72, 2.74, 2.82, 2.84]}, "guest_off_its_site_Å": 0.54, "largest_move_of_a_host_atom_Å": 0.68, "the_cell's_moment_μB": 1, "moment_on_the_guest_μB": 0.1, "highest_filled_orbital": {"eV": -0.25, "percent_on_the_guest": 6}, "lowest_empty_orbital": {"eV": 0.74, "percent_on_the_guest": 9}}, "0": {"is_settled": false, "nearest_atoms_Å": {"P": [2.75, 2.75, 2.77, 2.8]}, "guest_off_its_site_Å": 0.1, "largest_move_of_a_host_atom_Å": 0.43, "the_cell's_moment_μB": 0, "highest_filled_orbital": {"eV": -0.22, "percent_on_the_guest": 9}, "lowest_empty_orbital": {"eV": 2.93, "percent_on_the_guest": 3}}}}}, "structure": {"host": {"relaxed_in": "r²SCAN", "relaxed_by": "our DFT code", "cell": {"a": 5.473}, "sites": [["Ga", "1a", 0, 0, 0], ["Al", "3c", 0, 0.5, 0.5], ["P", "4e", 0.2502, 0.2502, 0.2502]], "starting_structure": "an ordered model of a disordered alloy, made by putting other elements into a structure from the Materials Project or the Crystallography Open Database and relaxing it with the learned potential PET-OMat"}, "defect_in_r²SCAN": {"supercell_vectors_Å": [[-5.473, -5.473, 5.473], [-5.473, 5.473, 5.473], [-5.473, 0.0, -10.945]], "the_16_nearest_atoms_from_the_guest_by_charge_Å": {"+1, not settled": [["P", -1.71, 1.11, -1.81], ["P", 1.79, 1.18, 1.73], ["P", -1.44, -2.02, 1.38], ["P", 1.42, -1.98, -1.5], ["Al", 0.0, 2.3, 2.8], ["Al", -2.85, 2.27, -0.09], ["Al", 2.88, 2.29, -0.07], ["Al", 0.01, 2.27, -2.92], ["Al", -2.77, -0.6, 2.68], ["P", -1.34, 3.51, 1.27], ["Al", 2.77, -0.59, -2.81], ["P", 1.35, 3.51, -1.4], ["Al", 2.86, -0.6, 2.8], ["Al", -2.84, -0.59, -2.93], ["Al", 0.01, -3.31, 2.68], ["Al", 2.73, -3.29, -0.08]], "0, not settled": [["P", 1.64, 1.51, 1.62], ["P", -1.62, 1.51, -1.65], ["P", 1.55, -1.7, -1.57], ["P", -1.58, -1.74, 1.57], ["Al", 0.02, 2.7, 2.8], ["Al", -2.8, 2.7, -0.04], ["Al", 2.82, 2.7, 0.01], ["Al", -0.01, 2.71, -2.83], ["Al", -2.8, -0.14, 2.76], ["Al", 2.8, -0.14, -2.78], ["Al", 2.82, -0.1, 2.8], ["Al", -2.8, -0.1, -2.83], ["Al", 2.79, -2.92, -0.02], ["Al", 0.01, -2.92, -2.81], ["Al", 0.01, -2.93, 2.8], ["Al", -2.8, -2.93, -0.01]]}}}, "notes": {"on all the methods": ["Charges from +2 to −2 were calculated, in a supercell of 48 atoms whose images lie 9.5 Å apart. There, at one mean-value k-point, away from Γ, VASP relaxed 18 defect structures with PBEsol, and then, with r²SCAN, the best at each charge that the defect held. A relaxation stops, often at its first step in the second functional, once it is predicted to gain under 4 meV more in the first or 8 meV in the second (16 after its first step), and that gain is counted. One that runs out of steps may have up to 50 meV left. The size correction (after Kumagai and Oba) uses a static permittivity of 10.0.", "An electron that might trap itself beside it wasn't sought.", "Only the nearest neighbours are listed, so longer bonds may be left out.", "Every value leaves out spin–orbit coupling, which in r²SCAN narrows the host's gap by 0.02 eV (1%).", "The host was relaxed with its symmetry kept. On a coarser k-mesh that both codes took, VASP's gap with the supercell's PAW files differs from our DFT code's in HSE06 by +0.003 eV (+0.1%), and in DD-RSH-CAM by +0.009 eV (+0.4%).", "DD-RSH-CAM's share of exact exchange comes from the electronic permittivity in r²SCAN, and wasn't made self-consistent. Fitted to the screening in the random-phase approximation on r²SCAN's bands, its inverse range is 1.24 Å⁻¹.", "The search can miss a lower structure. In the quickest 59 settled defects of a random sample, twelve further random starting structures at each charge that they held lowered the least energy at some Fermi level by over 0.1 eV in 8, in r²SCAN's first supercell, and by up to 1.3 eV (26% of that gap). This record's search had no such random structures.", "To scale any error here, 0.1 eV is 4.3% of this crystal's gap in HSE06. The tests and other runs of ours that the methods' notes cite mostly used earlier builds of the programs."], "on r²SCAN": ["The band edges are HSE06's, by our DFT code, 2.3 eV apart, with the top placed by VASP. Aligned by the mean electrostatic potential, HSE06's valence-band top lies 0.29 eV below r²SCAN's, and its conduction-band bottom 0.08 eV above r²SCAN's, whose gap is 1.94 eV with the supercell's settings. Unless it is said below, a deep level stays put while those edges move, so its depth changes by that edge's shift.", "The defect's levels aren't settled, since the search for a trapped hole found, as its lowest, one that has at most a quarter of its orbital on any one atom, and whose depth this method can't give.", "What follows is what came out all the same, and none of it is settled. As the Fermi level rises through the gap, the defect's charge goes from +1 to 0. (+1/0) lies 0.15 eV above the valence-band top and 2.15 eV below the conduction-band bottom.", "At a charge of 0, it has 4 P at 2.76 to 2.83 Å, where Ga had 4 P at 2.37 Å. At a charge of +1, with one unpaired electron and 49% of the atoms' spin on two P, it has 4 P at 2.73 to 2.86 Å, where Ga had 4 P at 2.37 Å, and lies 0.5 Å off the site.", "Formation energy, not settled: 2.63 eV with the Fermi level in mid-gap (2.48 eV at the valence-band top and 2.63 eV at the conduction-band bottom), under the conditions of growth that favour the defect most, with chemical potentials, counted from the elements at 0 K, of −3.45 eV for La and −0.87 eV for Ga, in equilibrium with solid GaP from the Materials Project and solid LaP from the Materials Project. These energies put the crystal 3 meV per atom above its competing phases of other formulas, which is within the functional's error, so it is taken as level with them, which narrows the chemical potentials' range or fixes them.", "At a charge of +1 the defect can capture an electron from the conduction-band bottom, which frees 2.15 eV. Its luminescence isn't settled, since its levels aren't, so these numbers are only for information. The atoms then move, by 5.5 amu^½ Å in mass-weighted distance, and give 0.27 eV to phonons, so the emission peaks at 1.89 eV. Of that relaxation, 0.03 eV is the correction for the cell's size, mostly for the ions' polarisation beyond it. The motion and its forces are only those within the cell. By the forces that set off that motion, the phonons' mean energy is 24 meV, and so the Huang–Rhys factor is 11. That makes the band 0.19 eV wide at half its height in the cold, and 0.29 eV at 300 K. The two states' parabolas cross 3.3 eV up, which is the classical barrier to capture without light. Any error in HSE06's gap passes into these energies.", "Where La has a partly filled d or f shell, its levels are less sure, since r²SCAN misplaces such a shell.", "These further numbers aren't settled. At a charge of +1 the search for a trapped hole found one that is bound by 0.11 eV, but only 24% of it lies on its leading atom. The distortion that traps the hole costs 0.32 eV, so that its light would peak at 1.88 eV.", "The chemical potentials rest on energies at 0 K in r²SCAN, by our DFT code, of the elements, the host and any competing phases, each relaxed within its symmetry and searched for lower magnetic states in small cells. Those phases were picked from lists of known and predicted crystals by earlier calculations and learned potentials' estimates, so one may have been missed. Unmeasured cells that seem to be only the host with a little of the guest weren't counted.", "The formation energy depends only on the difference between the two chemical potentials, and other pairs may give the same."], "on HSE06": ["The defect's levels aren't settled, since the search for a trapped hole found, as its lowest, one that has at most a quarter of its orbital on any one atom, and whose depth this method can't give. What follows is what came out all the same, and none of it is settled.", "Our DFT code then relaxed the perfect cell and five of the defect's structures in HSE06, on the same lattice. The perfect cell's atoms hardly moved. The valence-band top and the gap of 2.31 eV are HSE06's by our DFT code for the crystal's own cell, whose atoms were relaxed likewise, but on a k-mesh and with its symmetry kept. That hardly changed the gap.", "At each structure's end our DFT code searched for a lower electronic state, with the net spin free. The atoms were held in that search, so it can miss a state that is lower only once they have moved. At a charge of +2 the state that counts is that search's, with opposed moments and no net spin, and lies 0.11 eV below the state with two unpaired electrons from which the search began, which is part of its gain on relaxing.", "The states that are counted give no level in the gap.", "Counting from the valence-band top, the study from r²SCAN's energies, in the same gap, has (+1/0) at 0.15 eV.", "At a charge of 0, it has 4 P at 2.75 to 2.79 Å, where Ga had 4 P at 2.37 Å.", "At a charge of +2 it can rearrange, but the best such structure that was found misses being stable by 0.33 eV where it comes nearest: it has 4 P at 2.74 to 2.85 Å, where Ga had 4 P at 2.37 Å, and lies 0.7 Å off the site, and 2 P atoms have moved 0.7 Å away from the defect's site.", "In HSE06 some of the charge is in a band at a charge of −1, so that state is left out.", "The defect's own relaxation in HSE06 gained 0.12 eV at +2, 0.01 eV at +1, 0.02 eV at 0 and 0.03 eV at −2.", "Where La has a partly filled d or f shell, its levels are less sure, since its starting structures and spins come from semilocal functionals, and a hybrid too can misplace such a shell."], "on DD-RSH-CAM": ["The defect's levels aren't settled, since the search for a trapped hole found, as its lowest, one that has at most a quarter of its orbital on any one atom, and whose depth this method can't give. What follows is what came out all the same, and none of it is settled.", "Our DFT code then relaxed the perfect cell and five of the defect's structures in DD-RSH-CAM, on the same lattice. The perfect cell's atoms moved by up to 0.01 Å, which gained 0.01 eV, and the defect's structures were given the same moves beforehand. The valence-band top and the gap of 2.46 eV are DD-RSH-CAM's by our DFT code for the crystal's own cell, whose atoms were relaxed likewise, but on a k-mesh and with its symmetry kept. That widened the gap by 0.01 eV. DD-RSH-CAM's share of exact exchange falls from 100% at short range to 13% at long range, which is the inverse of the crystal's electronic permittivity, and is half way between at 0.4 Å.", "At each structure's end our DFT code searched for a lower electronic state, with the net spin free. The atoms were held in that search, so it can miss a state that is lower only once they have moved. At a charge of +2 the state that counts is that search's, with opposed moments and no net spin, and lies 0.12 eV below the state with two unpaired electrons from which the search began, which is part of its gain on relaxing.", "As the Fermi level rises through the gap, the defect's charge goes from +1 to 0. (+1/0) lies 0.11 eV above the valence-band top and 2.35 eV below the conduction-band bottom.", "Counting from the valence-band top, the study from r²SCAN's energies, in HSE06's gap of 2.3 eV, has (+1/0) at 0.15 eV. That puts (+1/0) 2.15 eV below HSE06's conduction-band bottom.", "At a charge of 0, it has 4 P at 2.75 to 2.80 Å, where Ga had 4 P at 2.38 Å. At a charge of +1, with one unpaired electron and 47% of the atoms' spin on two P, it has 4 P at 2.72 to 2.84 Å, where Ga had 4 P at 2.38 Å, and lies 0.5 Å off the site.", "In DD-RSH-CAM some of the charge is in a band at a charge of −1, so that state is left out.", "The defect's own relaxation in DD-RSH-CAM gained 0.14 eV at +2, 0.02 eV at +1, 0.03 eV at 0 and 0.04 eV at −2.", "Where La has a partly filled d or f shell, its levels are less sure, since its starting structures and spins come from semilocal functionals, and a hybrid too can misplace such a shell."]}, "run_times": ["HSE06 single point, with a search for lower states, in our DFT code (48 atoms): 61 s on 8 vCPUs (AMD EPYC).", "HSE06 relaxation, with a search for lower states, in our DFT code, 6 runs (48 atoms): 26 to 451 s each on 8 vCPUs (AMD EPYC, Intel Xeon).", "HSE06 band edges of the host in our DFT code (8 atoms): 6 s on 16 vCPUs (AMD EPYC).", "HSE06 relaxation of the host's own cell in our DFT code (8 atoms): 13 s on 8 vCPUs (AMD EPYC).", "HSE06 band edges of the host in our DFT code (8 atoms): 11 s on 8 vCPUs (AMD EPYC).", "DD-RSH-CAM single point, with a search for lower states, in our DFT code (48 atoms): 70 s on 8 vCPUs (AMD EPYC).", "DD-RSH-CAM relaxation, with a search for lower states, in our DFT code, 6 runs (48 atoms): 40 to 644 s each on 8 vCPUs (AMD EPYC, Intel Xeon).", "DD-RSH-CAM band edges of the host in our DFT code (8 atoms): 5 s on 16 vCPUs (AMD EPYC).", "DD-RSH-CAM relaxation of the host's own cell in our DFT code (8 atoms): 17 s on 8 vCPUs (AMD EPYC).", "DD-RSH-CAM band edges of the host in our DFT code (8 atoms): 25 s on 8 vCPUs (Intel Xeon)."]}